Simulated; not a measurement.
{"formula": "Cs3NiBr5", "space_group": "C2/m", "property": "magnetic ground state among collinear orders", "method": {"name": "r²SCAN+U+rVV10 (U = 2.4 eV on Ni)", "program": "dft", "known_error": "On oxides and halides with a U in our tests, it told rightly whether a magnet has a net moment or is an antiferromagnet in 158 of 184, missed measured ordered moments by 0.3 μB on average, and gave an order to 10 of 11 that really have none. Its competing phases and elements may have used any of our builds. Put on one zero, their energies agreed within 0.13 meV per atom in nine of ten, but about one magnetic run in fifty ended in another state."}, "notes": ["The moments are spins alone, and a site's is that within a sphere whose radius is about 0.4 of its atom's shortest bond.", "A label such as Br4 counts that element's sites, in the structure's order.", "In our tests on five chlorides and bromides, the gap in r²SCAN with a U was up to 1.5 eV too narrow.", "With a U, an order of the d orbitals can distort a crystal far more than it really does."], "caution": "Some of these results are doubtful; see the notes after them.", "values": {"magnetic_order": "ferromagnetic", "kind_of_order_is_decided_in_this_method": false, "net_moment_μB_per_formula_unit": 2.0, "magnetisation_T": 0.069, "site_moments_μB": {"Ni": 1.67, "Br4": 0.04, "Br3": 0.05, "Br2": 0.03}}, "structure": {"cell": {"a": 13.418, "b": 13.342, "c": 10.013, "beta": 131.03}, "sites": [["Cs", "4g", 0, 0.1589, 0], ["Cs", "4h", 0, 0.2523, 0.5], ["Cs", "4i", 0.3515, 0, 0.0184], ["Ni", "4i", 0.2336, 0, 0.4967], ["Br", "4e", 0.25, 0.25, 0], ["Br", "4i", 0.0031, 0, 0.6999], ["Br", "4i", 0.2989, 0, 0.3237], ["Br", "8j", 0.1594, 0.3574, 0.3125]], "relaxed_in": "r²SCAN+U+rVV10 (U = 2.4 eV on Ni)", "starting_structure": "a calculated one from the Alexandria database"}, "ground_state": {"method": "r²SCAN+U+rVV10", "program": "dft", "energy_above_hull_meV_per_atom": 42}, "notes_on_the_results": {"notes": ["The lowest orders that were compared lie within 1 meV per magnetic atom of each other, so in this method the crystal would order only below about 10 K, if at all, unless other pairs of spins couple more strongly.", "The crystal's relaxation began in space group I4/mcm with 18 atoms in the primitive cell, and didn't keep that symmetry.", "The magnetic order is undecided, since the lowest states are too close to rank with confidence. One of them has opposed spins and no net moment, and the values are for another.", "This is the lowest state found from 13 collinear starts. The gap depends on the order: in r²SCAN+U+rVV10 and on the same k-points, another state, with opposed spins and no net moment, has a gap that is 0.07 eV wider.", "The electrons with a U may settle in several states, and this is the lowest that a search found in this cell. The orbitals with a U have less symmetry than the starting structure, and the atoms were free to follow. A run that starts from free atoms' orbitals, with high parallel spins, ends instead in another insulating state. That lies 35 meV per atom above the lowest state that a search of the orbitals finds, with both on a starting guess that a learned potential had relaxed and DFT hadn't."]}}